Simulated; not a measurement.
{"formula": "La3Si5", "space_group": "P-62c", "property": "electric field gradients and quadrupole couplings", "method": {"name": "r²SCAN", "program": "dft", "known_error": "In our tests on 74 crystals, 83 quadrupole couplings of various elements lay typically 10% from the measured ones, and within 25% four times in five, though small ones can be far off."}, "notes": ["The gradients are for atoms at rest. Vzz is the tensor's principal value of largest size. A coupling is the size of eQVzz/h, for the isotope's tabulated quadrupole moment Q (Stone, IAEA, INDC(NDS)-0833, 2021). A site's number counts its element's sites in the structure's order."], "caution": "Some of these results are doubtful; see the notes after them.", "structure": {"cell": {"a": 7.039, "c": 8.792}, "sites": [["La", "6g", 0.3337, 0, 0], ["Si", "2b", 0, 0, 0.25], ["Si", "2c", "1/3", "2/3", 0.25], ["Si", "6h", 0.3445, 0.3291, 0.25]], "relaxed_in": "r²SCAN", "starting_structure": "a calculated one, made by putting other elements into a structure from the Materials Project or the Crystallography Open Database and relaxing it with the learned potential PET-OMat"}, "values": {"sites": {"La": {"Vzz_1e21_V_per_m2": 2.22, "asymmetry": 0.11, "Vzz_axis": "at 24° to its shortest bond (to Si)", "isotope": "139La", "quadrupole_coupling_size_MHz": 11.0, "highest_NQR_line_MHz": 2.36}, "Si1": {"Vzz_1e21_V_per_m2": -1.87, "asymmetry": 0.0}, "Si2": {"Vzz_1e21_V_per_m2": -3.89, "asymmetry": 0.0}, "Si3": {"Vzz_1e21_V_per_m2": -3.12, "asymmetry": 0.46}}}, "ground_state": {"method": "r²SCAN", "program": "dft", "energy_above_hull_meV_per_atom": 0, "magnetic_order": "none"}, "notes_on_the_results": {"notes": ["Among the atoms of La, Vzz lies along 6 different directions.", "At Si1, Si2 and Si3, a coarser mesh of k-points may change the gradient by up to a quarter, or by 0.04 × 10²¹ V/m² where it is small."]}, "run_times": {"this_property": ["r²SCAN single point with electric field gradients (16 atoms, 648 k-points): 14 s on 16 vCPUs (AMD EPYC).", "r²SCAN single point with electric field gradients (16 atoms, 294 k-points): 31 s on 4 vCPUs (AMD EPYC).", "Together these used 5.8 vCPU-minutes."]}}